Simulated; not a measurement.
{"formula": "Ca2Ge", "space_group": "Pnma", "property": "an insulator's quasiparticle gap, as photoemission measures it", "method": {"name": "G₀W₀, starting from the crystal as relaxed in r²SCAN", "program": "dft", "settings": {"start": "r²SCAN"}, "as_run": ["G₀W₀ from r²SCAN, by the DFT code, on the structure that r²SCAN relaxed in the DFT code, with the screening's full dependence on frequency and without spin–orbit coupling or phonons."], "by_quantity": ["band gap, least direct gap: G₀W₀ from r²SCAN"], "in_general": "One step of many-body perturbation theory corrects a starting functional's band edges for screened exchange and correlation. Excitons, phonons and spin–orbit coupling, which usually lower absorption edges, are left out. Started from r²SCAN it averaged 0.1 eV above 24 simple solids' measured gaps, and started from HSE06 0.3, scattering by 0.2. From r²SCAN, shallow filled d levels left gaps too narrow, by 1.4 eV in CuCl and 0.5 in ZnO, probably partly because our basis is incomplete. The DFT code calculates the quasiparticle levels. Our own scripts extrapolate them in plane waves and k-points, interpolate the corrections onto the crystal's denser bands, and for heavy atoms may estimate spin–orbit coupling from its effect in r²SCAN.", "caveats": ["This is the usual orthorhombic Ca₂Ge. A hexagonal structure has also been reported, whose bonds are implausible."]}, "notes": ["G₀W₀ from r²SCAN, by the DFT code, on the structure that r²SCAN relaxed in the DFT code, with the screening's full dependence on frequency and without spin–orbit coupling or phonons."], "values": {"band_gap_by_G₀W₀_from_r²SCAN_in_eV": 0.95, "least_direct_gap_by_G₀W₀_from_r²SCAN_in_eV": 0.95, "excess_of_the_least_direct_gap_over_the_band_gap_by_G₀W₀_from_r²SCAN_in_eV": 0}, "structure": {"cell": {"a": 7.654, "b": 4.832, "c": 9.015}, "sites": [["Ca", "4c", 0.0188, 0.25, 0.1768], ["Ca", "4c", 0.1531, 0.25, 0.5757], ["Ge", "4c", 0.2536, 0.25, 0.8966]], "relaxed_in": "r²SCAN", "starting_structure": "a calculated one from the Materials Project"}, "notes_on_the_results": {"notes": ["Band gap by G₀W₀: 0.95 eV, direct, at Γ.", "In r²SCAN, G₀W₀'s two edge states lie 0.60 eV apart. With bare exact exchange in place of r²SCAN's exchange and correlation they would lie 4.9 eV apart, so screening takes back 4.0 eV. The quasiparticles' weights Z are 0.73 at the top and 0.74 at the bottom.", "Convergence: 54 k-points, with the screening and the empty bands cut off at 100 eV, give an unconverged 0.89 eV. Extrapolating the mesh, from 24 and 54 points, changes that by +0.02 eV. Extrapolating the basis, by runs with harder PAW files and cutoffs of up to 260 eV on a coarser mesh, and by a remainder that is fitted to higher cutoffs in small cells, changes it by +0.05 eV. The numerical error is about ±0.06 eV, mostly from the basis.", "Spin–orbit coupling changes r²SCAN's gap by under 0.02 eV."], "on_the_method": {"caveats": ["The numerical error is about ±0.06 eV, mostly from the basis."], "uncertainty_of_the_calculation": {"band gap": "0.06 eV"}}}, "run_times": {"this_calculation": ["G₀W₀@r²SCAN quasiparticle energies with their ground state, 2 runs (12 atoms): 28 s (24 k-points, 825 bands, 100 eV screening cutoff) and 88 s (2 k-points, 3,242 bands, 260 eV screening cutoff) on 16 vCPUs (AMD EPYC).", "G₀W₀@r²SCAN quasiparticle energies with their ground state (12 atoms, 54 k-points, 825 bands, 100 eV screening cutoff): 42 s on 60 vCPUs (AMD EPYC).", "G₀W₀@r²SCAN quasiparticle energies with their ground state, 3 runs (12 atoms, 2 k-points): from 15 s (825 bands, 100 eV screening cutoff) to 83 s (1,673 bands, 165 eV screening cutoff) on 4 vCPUs (Intel Xeon), summing to 2.4 min.", "r²SCAN single point with band energies (12 atoms, 72 k-points, bands at 18 k-points): 12 s on 4 vCPUs (Intel Xeon).", "r²SCAN+SOC single point with band energies (12 atoms, 54 k-points, with a search for the band edges over many further k-points): 36 s on 16 vCPUs (AMD EPYC).", "Together these used 93 vCPU-minutes."]}}